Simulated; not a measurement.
{"series": "AlN with 3 Hf on cation sites and 1 cation vacancy, in a cell of 48 formula units, as a film", "what_changes": "the strain", "about": "These values are gathered from the members' own records, and the series may have further members that aren't given here. A pair of members is compared in the methods that have both. The methods disagree on it if two put it in opposite orders, each by more than any stated margin, and it's otherwise too close to tell if one is within that margin. Signs are counted likewise. A percentage is null where the mean size is within the margin. Agreement between methods doesn't show that they're right.", "quantities": [{"quantity": "the wurtzite phase's gap, in eV", "methods_and_checks": ["DFT, from structures that the learned potential PET-MAD proposed. Each semilocal functional has its own relaxations, and any other method is a single point on those of r²SCAN+rVV10. A film is a bulk cell, strained from its own composition's stress-free wurtzite phase. The gap counts a defect's level. The nearest checks against measurements follow. The HSE06 gap, against AlScN, AlBN, AlYN and ZnMgO films: 12% off on 13 values (mark 10%); the changes are 39% off; 7 of 8 go the right way. This missed our marks."], "members": [{"member": "-3%", "r²SCAN+rVV10": 3.14, "r²SCAN": 3.17, "PBEsol": 2.62, "LDA": 2.6, "HSE06": 3.93}, {"member": "-2%", "r²SCAN+rVV10": 3.16, "r²SCAN": 3.19, "PBEsol": 2.62, "LDA": 2.63, "HSE06": 3.96}, {"member": "-1%", "r²SCAN+rVV10": 3.19, "r²SCAN": 3.21, "PBEsol": 2.58, "LDA": 2.65, "HSE06": 3.96}, {"member": "0%", "r²SCAN+rVV10": 3.18, "r²SCAN": 3.18, "PBEsol": 2.54, "LDA": 2.68, "HSE06": 3.91}, {"member": "1%", "r²SCAN+rVV10": 3.13, "r²SCAN": 3.13, "PBEsol": 2.5, "LDA": 2.72, "HSE06": 3.86}, {"member": "2%", "r²SCAN+rVV10": 3.09, "r²SCAN": 3.09, "PBEsol": 2.47, "LDA": 2.71, "HSE06": 3.81}, {"member": "3%", "r²SCAN+rVV10": 3.06, "r²SCAN": 3.05, "PBEsol": 2.45, "LDA": 2.7, "HSE06": 3.78}], "agreement": {"margin": 0.03, "all methods": {"on_each_member's_sign": {"agree": 7, "disagree": 0}, "on_each_pair's_order": {"agree": 0, "disagree": 13, "too_close_to_tell": 8}}, "r²SCAN against r²SCAN+rVV10": {"on_each_member's_sign": {"agree": 7, "disagree": 0}, "on_each_pair's_order": {"agree": 13, "disagree": 0, "too_close_to_tell": 8}, "mean_difference": 0.01, "mean_absolute_difference_as_percent_of_the_mean_size": 0.4, "mean_absolute_difference_in_changes_between_members_as_percent_of_their_mean_size": 33.3}, "PBEsol against r²SCAN+rVV10": {"on_each_member's_sign": {"agree": 7, "disagree": 0}, "on_each_pair's_order": {"agree": 11, "disagree": 2, "too_close_to_tell": 8}, "mean_difference": -0.596, "mean_absolute_difference_as_percent_of_the_mean_size": 19.0, "mean_absolute_difference_in_changes_between_members_as_percent_of_their_mean_size": 91.7}, "LDA against r²SCAN+rVV10": {"on_each_member's_sign": {"agree": 7, "disagree": 0}, "on_each_pair's_order": {"agree": 2, "disagree": 8, "too_close_to_tell": 11}, "mean_difference": -0.466, "mean_absolute_difference_as_percent_of_the_mean_size": 14.9, "mean_absolute_difference_in_changes_between_members_as_percent_of_their_mean_size": 163.3}, "HSE06 against r²SCAN+rVV10": {"on_each_member's_sign": {"agree": 7, "disagree": 0}, "on_each_pair's_order": {"agree": 12, "disagree": 0, "too_close_to_tell": 9}, "mean_difference": 0.751, "mean_absolute_difference_as_percent_of_the_mean_size": 24.0, "mean_absolute_difference_in_changes_between_members_as_percent_of_their_mean_size": 70.0}}}, {"quantity": "the barrier to uniform reversal by the layered hexagonal structure, in meV per formula unit", "methods_and_checks": ["DFT, from structures that the learned potential PET-MAD proposed. Each semilocal functional has its own relaxations, and any other method is a single point on those of r²SCAN+rVV10. A film is a bulk cell, strained from its own composition's stress-free wurtzite phase. A barrier is its top over the starting state, so it leaves out the larger climb from any lower structure on the way. Barriers have no measured values. The nearest checks against measurements follow, for r²SCAN+rVV10. The steepest slope of a uniform reversal's energy against its polarisation, in stress-free cells, against alloy films' coercive fields: 4.0 times as large on 9 values (mark 50%). This missed our marks. In clamped AlScN it's 6 times. Films switch by nuclei and moving walls. That slope's relative changes, against those of coercive fields: the changes are 39% off; 12 of 14 go the right way. This met our marks."], "members": [{"member": "-3%", "r²SCAN+rVV10": 580.8, "r²SCAN": 580.0, "PBEsol": 541.6, "LDA": 559.1, "HSE06": 575.3}, {"member": "-2%", "r²SCAN+rVV10": 499.7, "r²SCAN": 501.4, "PBEsol": 461.2, "LDA": 474.6, "HSE06": 495.6}, {"member": "-1%", "r²SCAN+rVV10": 423.9, "r²SCAN": 427.7, "PBEsol": 386.4, "LDA": 396.2, "HSE06": 421.0}, {"member": "0%", "r²SCAN+rVV10": 352.8, "r²SCAN": 358.3, "PBEsol": 316.8, "LDA": 323.2, "HSE06": 351.0}, {"member": "1%", "r²SCAN+rVV10": 286.0, "r²SCAN": 292.8, "PBEsol": 251.7, "LDA": 255.2, "HSE06": 285.3}, {"member": "2%", "r²SCAN+rVV10": 222.8, "r²SCAN": 230.7, "PBEsol": 190.8, "LDA": 191.7, "HSE06": 223.1}, {"member": "3%", "r²SCAN+rVV10": 163.1, "r²SCAN": 171.6, "PBEsol": 133.8, "LDA": 132.4, "HSE06": 164.3}], "agreement": {"margin": 2.0, "all methods": {"on_each_member's_sign": {"agree": 7, "disagree": 0}, "on_each_pair's_order": {"agree": 21, "disagree": 0}}, "r²SCAN against r²SCAN+rVV10": {"on_each_member's_sign": {"agree": 7, "disagree": 0}, "on_each_pair's_order": {"agree": 21, "disagree": 0}, "mean_difference": 4.77, "mean_absolute_difference_as_percent_of_the_mean_size": 1.4, "mean_absolute_difference_in_changes_between_members_as_percent_of_their_mean_size": 2.2}, "PBEsol against r²SCAN+rVV10": {"on_each_member's_sign": {"agree": 7, "disagree": 0}, "on_each_pair's_order": {"agree": 21, "disagree": 0}, "mean_difference": -35.3, "mean_absolute_difference_as_percent_of_the_mean_size": 9.8, "mean_absolute_difference_in_changes_between_members_as_percent_of_their_mean_size": 2.4}, "LDA against r²SCAN+rVV10": {"on_each_member's_sign": {"agree": 7, "disagree": 0}, "on_each_pair's_order": {"agree": 21, "disagree": 0}, "mean_difference": -28.1, "mean_absolute_difference_as_percent_of_the_mean_size": 7.8, "mean_absolute_difference_in_changes_between_members_as_percent_of_their_mean_size": 2.2}, "HSE06 against r²SCAN+rVV10": {"on_each_member's_sign": {"agree": 7, "disagree": 0}, "on_each_pair's_order": {"agree": 21, "disagree": 0}, "mean_difference": -1.93, "mean_absolute_difference_as_percent_of_the_mean_size": 0.7, "mean_absolute_difference_in_changes_between_members_as_percent_of_their_mean_size": 1.6}}}, {"quantity": "the barrier on the lowest free path found, in meV per formula unit", "methods_and_checks": ["DFT, from structures that the learned potential PET-MAD proposed. Each semilocal functional has its own relaxations, and any other method is a single point on those of r²SCAN+rVV10. A film is a bulk cell, strained from its own composition's stress-free wurtzite phase. A barrier is its top over the starting state, so it leaves out the larger climb from any lower structure on the way. On a free path the rows of atoms needn't reverse in step, so its barrier depends on the cell's size. The main method is r²SCAN+rVV10. The other methods have only the saddle that is highest in the main one. Barriers have no measured values. The nearest checks against measurements follow, for r²SCAN+rVV10. The steepest slope of a uniform reversal's energy against its polarisation, in stress-free cells, against alloy films' coercive fields: 4.0 times as large on 9 values (mark 50%). This missed our marks. In clamped AlScN it's 6 times. Films switch by nuclei and moving walls. That slope's relative changes, against those of coercive fields: the changes are 39% off; 12 of 14 go the right way. This met our marks."], "members": [{"member": "-3%", "r²SCAN+rVV10": 83.8, "r²SCAN": 79.7, "PBEsol": 82.8, "LDA": 86.4, "HSE06": 79.9}, {"member": "-2%", "r²SCAN+rVV10": 83.3, "r²SCAN": 79.1, "PBEsol": 81.9, "LDA": 85.7, "HSE06": 79.5}, {"member": "-1%", "r²SCAN+rVV10": 83.9, "r²SCAN": 80.1, "PBEsol": 82.0, "LDA": 85.4, "HSE06": 80.6}, {"member": "0%", "r²SCAN+rVV10": 80.6, "r²SCAN": 77.2, "PBEsol": 78.5, "LDA": 81.7, "HSE06": 77.7}, {"member": "1%", "r²SCAN+rVV10": 77.1, "r²SCAN": 74.1, "PBEsol": 74.7, "LDA": 77.7, "HSE06": 74.5}, {"member": "2%", "r²SCAN+rVV10": 70.2, "r²SCAN": 67.4, "PBEsol": 68.0, "LDA": 70.7, "HSE06": 67.6}, {"member": "3%", "r²SCAN+rVV10": 66.3, "r²SCAN": 64.4, "PBEsol": 63.6, "LDA": 65.7, "HSE06": 64.3}], "agreement": {"margin": 2.0, "all methods": {"on_each_member's_sign": {"agree": 7, "disagree": 0}, "on_each_pair's_order": {"agree": 17, "disagree": 0, "too_close_to_tell": 4}}, "r²SCAN against r²SCAN+rVV10": {"on_each_member's_sign": {"agree": 7, "disagree": 0}, "on_each_pair's_order": {"agree": 17, "disagree": 0, "too_close_to_tell": 4}, "mean_difference": -3.31, "mean_absolute_difference_as_percent_of_the_mean_size": 4.3, "mean_absolute_difference_in_changes_between_members_as_percent_of_their_mean_size": 11.9}, "PBEsol against r²SCAN+rVV10": {"on_each_member's_sign": {"agree": 7, "disagree": 0}, "on_each_pair's_order": {"agree": 18, "disagree": 0, "too_close_to_tell": 3}, "mean_difference": -1.96, "mean_absolute_difference_as_percent_of_the_mean_size": 2.5, "mean_absolute_difference_in_changes_between_members_as_percent_of_their_mean_size": 8.6}, "LDA against r²SCAN+rVV10": {"on_each_member's_sign": {"agree": 7, "disagree": 0}, "on_each_pair's_order": {"agree": 18, "disagree": 0, "too_close_to_tell": 3}, "mean_difference": 1.16, "mean_absolute_difference_as_percent_of_the_mean_size": 1.7, "mean_absolute_difference_in_changes_between_members_as_percent_of_their_mean_size": 16.6}, "HSE06 against r²SCAN+rVV10": {"on_each_member's_sign": {"agree": 7, "disagree": 0}, "on_each_pair's_order": {"agree": 17, "disagree": 0, "too_close_to_tell": 4}, "mean_difference": -3.01, "mean_absolute_difference_as_percent_of_the_mean_size": 3.9, "mean_absolute_difference_in_changes_between_members_as_percent_of_their_mean_size": 10.2}}}, {"quantity": "the polarisation that reverses by the layered hexagonal structure, in μC/cm²", "methods_and_checks": ["DFT, from structures that the learned potential PET-MAD proposed. Each semilocal functional has its own relaxations, and any other method is a single point on those of r²SCAN+rVV10. A film is a bulk cell, strained from its own composition's stress-free wurtzite phase. The nearest checks against measurements follow, for r²SCAN+rVV10. The polarisation, against the remanent one of AlScN, AlBN, AlYN, AlGdN, GaScN and ZnMgO films: 7% off on 15 values (mark 10%); the changes are 37% off; 6 of 6 go the right way. This met our marks."], "members": [{"member": "-3%", "r²SCAN+rVV10": 143.1, "r²SCAN": 142.7, "PBEsol": 142.3, "LDA": 144.8}, {"member": "-2%", "r²SCAN+rVV10": 138.1, "r²SCAN": 137.8, "PBEsol": 137.2, "LDA": 139.5}, {"member": "-1%", "r²SCAN+rVV10": 133.2, "r²SCAN": 133.0, "PBEsol": 132.1, "LDA": 134.3}, {"member": "0%", "r²SCAN+rVV10": 128.3, "r²SCAN": 128.2, "PBEsol": 127.1, "LDA": 129.1}, {"member": "1%", "r²SCAN+rVV10": 123.4, "r²SCAN": 123.4, "PBEsol": 122.0, "LDA": 123.8}, {"member": "2%", "r²SCAN+rVV10": 118.4, "r²SCAN": 118.6, "PBEsol": 116.7, "LDA": 118.3}, {"member": "3%", "r²SCAN+rVV10": 113.2, "r²SCAN": 113.6, "PBEsol": 111.0, "LDA": 112.4}], "agreement": {"margin": 0.3, "all methods": {"on_each_member's_sign": {"agree": 7, "disagree": 0}, "on_each_pair's_order": {"agree": 21, "disagree": 0}}, "r²SCAN against r²SCAN+rVV10": {"on_each_member's_sign": {"agree": 7, "disagree": 0}, "on_each_pair's_order": {"agree": 21, "disagree": 0}, "mean_difference": -0.0571, "mean_absolute_difference_as_percent_of_the_mean_size": 0.2, "mean_absolute_difference_in_changes_between_members_as_percent_of_their_mean_size": 2.6}, "PBEsol against r²SCAN+rVV10": {"on_each_member's_sign": {"agree": 7, "disagree": 0}, "on_each_pair's_order": {"agree": 21, "disagree": 0}, "mean_difference": -1.33, "mean_absolute_difference_as_percent_of_the_mean_size": 1.0, "mean_absolute_difference_in_changes_between_members_as_percent_of_their_mean_size": 4.4}, "LDA against r²SCAN+rVV10": {"on_each_member's_sign": {"agree": 7, "disagree": 0}, "on_each_pair's_order": {"agree": 21, "disagree": 0}, "mean_difference": 0.643, "mean_absolute_difference_as_percent_of_the_mean_size": 0.7, "mean_absolute_difference_in_changes_between_members_as_percent_of_their_mean_size": 8.1}}}]}